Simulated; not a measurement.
{"formula": "Ti2CoIr9", "space_group": "P4/mmm", "property": "electric field gradients and quadrupole couplings", "method": {"name": "r²SCAN", "program": "dft", "known_error": "These runs use the DFT code's usual PAW data, as the ground state did."}, "notes": ["The gradients are for atoms at rest. Vzz is the tensor's principal value of largest size. A coupling is the size of eQVzz/h, for the isotope's tabulated quadrupole moment Q (Stone, IAEA, INDC(NDS)-0833, 2021). A site's number counts its element's sites in the structure's order.", "Spin–orbit coupling is left out, which can move the gradients at and beside Ir. In our tests it moved some heavy elements' by next to nothing, and Bi's in Bi₂Se₃ by over half.", "The gradients are those of the magnetic state, whose order, uneven filling of the orbitals or slight distortion can give a site a gradient or an asymmetry that the structure's symmetry forbids. Where it makes a site's atoms differ, the largest is given. An NQR line leaves out the hyperfine field of that order, which would split it.", "The remaining notes are on the crystal's structure and ground state.", "r²SCAN puts the magnetic metals Cr, Fe and Co too low in energy beside many of their compounds, so one that has been made can seem unstable, most of all where that element is among its competing phases.", "r²SCAN can give a metal moments that are too large, or that the real one lacks, and can choose the wrong order."], "caution": "Some of these results are doubtful; see the notes after them.", "structure": {"cell": {"a": 3.83, "c": 11.492}, "sites": [["Ti", "2g", 0, 0, 0.3319], ["Co", "1a", 0, 0, 0], ["Ir", "1c", 0.5, 0.5, 0], ["Ir", "2e", 0, 0.5, 0.5], ["Ir", "2h", 0.5, 0.5, 0.3322], ["Ir", "4i", 0, 0.5, 0.1632]], "relaxed_in": "r²SCAN", "starting_structure": "a calculated one from the Alexandria database"}, "values": {"sites": {"Ti": {"Vzz_1e21_V_per_m2": -0.35, "asymmetry": 0.0, "isotope": "49Ti", "quadrupole_coupling_size_MHz": 2.09, "highest_NQR_line_MHz": 0.449}, "Co": {"Vzz_1e21_V_per_m2": -2.46, "asymmetry": 0.0, "isotope": "59Co", "quadrupole_coupling_size_MHz": 24.9, "highest_NQR_line_MHz": 5.35}, "Ir1": {"Vzz_1e21_V_per_m2": -3.19, "asymmetry": 0.0, "Vzz_axis": "along c", "isotope": "191Ir", "quadrupole_coupling_size_MHz": 62.9, "highest_NQR_line_MHz": 31.5}, "Ir2": {"Vzz_1e21_V_per_m2": -4.65, "asymmetry": 0.58, "Vzz_axis": "at right angles to c", "isotope": "191Ir", "quadrupole_coupling_size_MHz": 91.8, "highest_NQR_line_MHz": 48.4}, "Ir3": {"Vzz_1e21_V_per_m2": -6.84, "asymmetry": 0.0, "Vzz_axis": "along c", "isotope": "191Ir", "quadrupole_coupling_size_MHz": 135, "highest_NQR_line_MHz": 67.5}, "Ir4": {"Vzz_1e21_V_per_m2": -5.65, "asymmetry": 0.07, "Vzz_axis": "at right angles to c", "isotope": "191Ir", "quadrupole_coupling_size_MHz": 111, "highest_NQR_line_MHz": 55.8}}}, "ground_state": {"method": "r²SCAN", "program": "dft", "energy_above_hull_meV_per_atom": 27, "magnetic_order": "antiferromagnetic"}, "notes_on_the_results": {"notes": ["At Ir1, a coarser mesh of k-points changes the gradient by 15%.", "At Ir2, a coarser mesh of k-points changes the gradient by 7%.", "By Löwdin's projections in the DFT code, Ir2's d orbitals hold 7.91 electrons, and dxy + dx²−y² − (dxz + dyz)/2 − dz² is +0.08, with z along the axis of Vzz; Ir3's d orbitals hold 7.92 electrons, and dxy + dx²−y² − (dxz + dyz)/2 − dz² is +0.08, with z along the axis of Vzz; Ir4's d orbitals hold 7.93 electrons, and dxy + dx²−y² − (dxz + dyz)/2 − dz² is +0.07, with z along the axis of Vzz. These counts move charge from anions to cations, so they compare only between sites with like neighbours, and to about 0.03 electron. A positive imbalance makes Vzz more positive, but uneven p orbitals, which aren't counted, often outweigh it.", "The gradient at Ir1, Ir2, Ir3 and Ir4 is less sure than the known error says.", "At Ti and Co, a coarser mesh of k-points may change the gradient by up to a quarter, or by 0.04 × 10²¹ V/m² where it is small."]}, "run_times": {"this_property": ["r²SCAN single point with electric field gradients (24 atoms, 576 k-points, spin-polarised): 2.2 min on 16 vCPUs (Intel Xeon).", "r²SCAN single point with electric field gradients on a coarser k-mesh as a check (24 atoms, 243 k-points, spin-polarised): 1.8 min on 16 vCPUs (Intel Xeon).", "r²SCAN single point (24 atoms, 243 k-points, spin-polarised): 48 s on 16 vCPUs (AMD EPYC).", "Together these used 77 vCPU-minutes."]}}